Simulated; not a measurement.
{"formula": "SrLa2YSe4", "space_group": "P2/m", "property": "Bader charges", "method": {"name": "r²SCAN+rVV10, with Bader's analysis of the density", "program": "our DFT code", "known_error": "In our tests on over 100 crystals, our DFT code's and VASP's mean charges of an element differed by 0.01 e in the median, and by about 0.3 e at most, in perchlorates, where our DFT code's match a calculation with all the electrons."}, "notes": ["Sites are numbered by element in the order of the structure's list, and are given only where an element's atoms differ by 0.05 e or more.", "A Bader charge is not an oxidation state: in a salt it's usually smaller, and in an alloy it also counts how the atoms share the space.", "Our own script averages the atoms' charges, and gives any maximum of the density on a bond between two like atoms of a non-metal or metalloid to those atoms.", "Electrons between the atoms, as in an electride, count as an atom's unless the density has a maximum there."], "structure": {"cell": {"a": 7.362, "b": 4.235, "c": 7.407, "beta": 109.2}, "sites": [["Sr", "1a", 0, 0, 0], ["La", "1f", 0, 0.5, 0.5], ["La", "1g", 0.5, 0, 0.5], ["Y", "1e", 0.5, 0.5, 0], ["Se", "2m", 0.2629, 0, 0.7639], ["Se", "2n", 0.2569, 0.5, 0.2429]], "relaxed_in": "r²SCAN+rVV10", "starting_structure": "a calculated one from the Alexandria database"}, "values": {"mean_charges_e": {"Sr": 1.4, "La": 1.53, "Y": 1.77, "Se": -1.56}, "charges_of_unlike_sites_e": {"La1": 1.49, "La2": 1.56}, "mean_basin_volumes_Å3": {"Sr": 18.2, "La": 23.9, "Y": 16.7, "Se": 33.9}}, "ground_state": {"method": "r²SCAN+rVV10", "program": "our DFT code", "energy_above_hull_meV_per_atom": 44, "magnetic_order": "none"}, "run_times": {"this_property": ["Our DFT code, r²SCAN+rVV10 single point with Bader charges (8 atoms, 384 k-points): 20 s on 16 vCPUs (AMD EPYC)."]}}